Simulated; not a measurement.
{"formula": "CsNO3", "space_group": "Pmmn", "property": "effective masses", "method": {"name": "r²SCAN without spin–orbit coupling or phonons, as the bare bands' conductivity masses, averaged over each edge's carriers at 300 K", "program": "The DFT code and BoltzTraP2 26.3.1"}, "notes": ["A carrier's mass is the harmonic mean over directions.", "The distance to the next band is the least at one k-point, among the states within 0.1 eV of the edge.", "Values are capped at 50 mₑ. A heavier mass is only rough, and the interpolation's noise can make it far too light.", "Coordinates of k are in the reciprocal axes of the conventional cell.", "The remaining notes are on the crystal's structure and ground state.", "The gap in r²SCAN is typically 20 to 30% too narrow, by our tests."], "caution": "Some of these results are doubtful; see the notes after them.", "structure": {"origin_choice": 2, "cell": {"a": 5.591, "b": 6.173, "c": 5.087}, "sites": [["Cs", "2a", 0.25, 0.25, 0.0991], ["N", "2b", 0.25, 0.75, 0.4921], ["O", "2b", 0.25, 0.75, 0.245], ["O", "4e", 0.25, 0.5741, 0.6153]], "relaxed_in": "r²SCAN", "starting_structure": "a calculated one from the Materials Project"}, "values": {"electron_mass_mₑ": 3.2, "electron_masses_by_direction_mₑ": {"along b": 2.1, "along c": 4.2, "along a": 4.8}, "electron_density_of_states_mass_mₑ": 3.2, "effective_density_of_conduction_states_at_300_K_per_cm3": 1.4e+20, "conduction_bottom_at": "zone-boundary point k = (0, 0, 0.5)", "distance_to_the_next_conduction_band_eV": 0.42, "hole_mass_mₑ": 8.0, "hole_masses_by_direction_mₑ": {"along c": 4.0, "along b": 9.2, "along a": "over 50"}, "hole_density_of_states_mass_mₑ": 9.5, "effective_density_of_valence_states_at_300_K_per_cm3": 7.4e+20, "valence_top_at": "zone-boundary point k = (0, 0, 0.5)", "distance_to_the_next_valence_band_eV": 0.0}, "ground_state": {"method": "r²SCAN", "program": "dft", "energy_above_hull_meV_per_atom": 0, "magnetic_order": "none"}, "notes_on_the_results": {"notes": ["Holes, whose edge lies at the zone-boundary point k = (0, 0, 0.5): 4.02 mₑ along c, 9.15 along b and 52 along a, with a harmonic mean of 7.96. Their density-of-states mass, with all bands and valleys, is 9.53 mₑ. At the edge's own wavevector, the next band lies 0.09 eV lower. Among the states within 0.1 eV of the edge, that vertical distance falls to zero."], "on_the_method": {"known_error": "We have no test on bands as narrow as its electrons' and holes', whose masses depend strongly on the functional, and whose real carriers often hop as small polarons."}}, "run_times": {"this_property": ["r²SCAN single point with band energies, 2 runs (10 atoms, 54 k-points): 13 s (bands at 63 k-points) and 15 s (bands at 66 k-points) on 4 vCPUs (AMD EPYC).", "r²SCAN single point with band energies, 3 runs (10 atoms, 54 k-points): from 7 s to 13 s (both of those: bands at 320 k-points) on 16 vCPUs (AMD EPYC), summing to 29 s.", "BoltzTraP2, band interpolation and Boltzmann transport (10 atoms, 4 bands, 376 irreducible k-points): 4 s on 4 vCPUs (AMD EPYC).", "Together these used 9.9 vCPU-minutes."]}}